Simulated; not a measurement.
{"formula": "C42H24N4", "space_group": "P-1", "property": "refractive index and optical absorption", "method": {"name": "r²SCAN+rVV10 by independent particles, moved to HSE06's gap, without excitons, local fields, phonons or spin–orbit coupling", "program": "dft", "known_error": "In our tests on three crystals of molecules or rare-gas atoms the refractive index was 6 to 9% too high, partly because their relaxed cells are denser than the measured ones."}, "notes": ["Local fields, which are strong in a molecule or a molecular ion, would lower the index most along its bonds, and can halve the birefringence.", "The onsets rest on HSE06's gap, which is too narrow in such crystals, and leave out excitons, which lower a real edge and so take back much of that error, or reverse it. In our two tests, that gap lay 0.3 and 0.4 eV above the measured edge of absorption."], "caution": "The crystal's structure or ground state is in some doubt; see the notes after the results.", "structure": {"cell": {"a": 6.938, "b": 10.853, "c": 11.058, "alpha": 57.24, "beta": 88.97, "gamma": 87.55}, "sites": [["C", "2i", 0.0077, 0.0445, 0.3531], ["C", "2i", 0.0172, 0.0893, 0.2058], ["C", "2i", 0.055, 0.77, 0.9017], ["C", "2i", 0.0734, 0.8566, 0.6109], ["C", "2i", 0.0806, 0.9019, 0.461], ["C", "2i", 0.1001, -0.0069, 0.169], ["C", "2i", 0.1344, 0.6755, 0.8657], ["C", "2i", 0.1442, 0.7189, 0.7219], ["C", "2i", 0.158, 0.8101, 0.4187], ["C", "2i", 0.1676, 0.8548, 0.2746], ["C", "2i", 0.2231, 0.4552, 0.3855], ["C", "2i", 0.2535, 0.428, 0.5204], ["C", "2i", 0.3662, 0.5205, 0.2788], ["C", "2i", 0.4077, 0.009, 0.8305], ["C", "2i", 0.4257, 0.1, 0.5336], ["C", "2i", 0.4315, 0.1411, 0.3937], ["C", "2i", 0.4281, 0.4659, 0.5544], ["C", "2i", 0.4412, 0.2257, 0.101], ["C", "2i", 0.4636, 0.4402, 0.6919], ["C", "2i", 0.487, 0.9146, 0.79], ["C", "2i", 0.4936, 0.9571, 0.6456], ["H", "2i", 0.0452, 0.7377, 1.0132], ["H", "2i", 0.1124, 0.0306, 0.0563], ["H", "2i", 0.0894, 0.4247, 0.3608], ["H", "2i", 0.145, 0.3756, 0.6034], ["H", "2i", 0.1922, 0.5677, 0.9471], ["H", "2i", 0.2147, 0.7015, 0.4984], ["H", "2i", 0.211, 0.6426, 0.6979], ["H", "2i", 0.2326, 0.7811, 0.2464], ["H", "2i", 0.3428, 0.54, 0.1729], ["H", "2i", 0.3682, 0.176, 0.5614], ["H", "2i", 0.3558, 0.3871, 0.775], ["H", "2i", 0.3788, 0.2498, 0.3102], ["N", "2i", 0.3392, 0.0891, 0.8595], ["N", "2i", 0.3777, 0.3418, 0.0173]], "relaxed_in": "r²SCAN+rVV10", "starting_structure": "a measured one from the Crystallography Open Database"}, "values": {"refractive_index_at_long_wavelengths": 2.37, "electronic_permittivity": 5.69, "refractive_index_at_589_nm": 1.95, "refractive_index_at_589_nm_by_polarisation": {"at 17° from c": 2.14, "at 16° from a": 1.54, "at 26° from b": 2.17}, "birefringence_at_long_wavelengths": 0.667, "birefringence_at_589_nm": 0.634, "abbe_number": null, "onset_of_direct_absorption_at_1_per_μm_eV": 0.87, "onset_above_band_gap_eV": 0.02, "onset_of_direct_absorption_at_10_per_μm_eV": 0.91, "direct_absorption_at_589_nm_per_μm": 26, "efficiency_of_an_ideal_solar_cell_0.5_μm_thick_by_direct_absorption_percent": 24.8}, "ground_state": {"method": "r²SCAN+rVV10", "program": "dft", "energy_above_hull_meV_per_atom": 234, "magnetic_order": "none"}, "notes_on_the_results": {"notes": ["Every transition is moved up by 0.27 eV, which makes the least direct gap 0.87 eV, as in HSE06. The band gap in HSE06 is 0.85 eV, and without phonons nothing is absorbed between the two.", "The transition across r²SCAN+rVV10's least direct gap, at Γ, is weak: its Kane energy 2|p|²/m is 0.41 eV, as a mean over polarisations. The first transition at that point whose mean Kane energy is 1 eV or more lies 1.00 eV higher. But absorption is strong just above that gap, so the transition across the least direct gap doesn't describe the edge.", "Some polarisation reaches 1 per μm at 0.87 eV, and each has done so by 2.59 eV. But they don't all reach it at once until 3.64 eV.", "Up to 8 eV, the mean ε₂, smoothed by 0.1 eV, has 8 peaks, of which the lowest in energy and the most prominent are 4.4 at 0.9 eV, 7.6 at 2.0 eV, 5.3 at 4.6 eV and 5.0 at 5.3 eV.", "Light of 589 nm lies above the direct gap, so the index there is the real part of a complex one, which we haven't tested and which can change fast with the wavelength. The mean index doesn't rise from 656 nm to 486, where it is 3.17 and 1.96, so it has no Abbe number.", "The mean indices, the absorption, its onsets and the efficiency are from n and k averaged over the three principal polarisations, whose permittivities are the eigenvalues of the complex tensor. The electronic permittivity is the mean of those eigenvalues in the static limit, and so needn't be the mean index squared. At 589 nm the three polarisations have indices of 1.54, 2.14 and 2.17, and coefficients 4πk/λ of 0.02, 78 and 0.05 per μm. The onsets that are given for single polarisations are for linear ones, which needn't be these. Where the polarisations differ much, a real film or powder can be far from their mean, depending on its grains' size and orientation. Strong transitions at lower photon energies push at least one polarisation's ε₁ near or below zero there. Local fields and those transitions' lifetimes would move and weaken that resonance, so the values at this wavelength are only rough.", "Sunlight (AM1.5G) offers 52.3 mA/cm² above the band gap of 0.85 eV, of which a film 500 nm thick on a mirror, with no reflection at its front, absorbs 47.6. With only the radiative loss of a perfect absorber with that gap, a film's efficiency would be 24.8%.", "The remaining notes are on the crystal's structure and ground state.", "In our tests on crystals of molecules, so narrow a gap in r²SCAN+rVV10 was typically 25 to 40% narrower than HSE06's, which may itself be too narrow."]}, "run_times": {"this_property": ["HSE06 single point with band energies (70 atoms, 18 k-points, bands at 6 k-points): 40 s on 32 vCPUs (Intel Xeon).", "r²SCAN+rVV10 single point with independent-particle optics (70 atoms, 48 k-points, 275 bands, k·p interpolation between the k-points): 1.9 min on 16 vCPUs (Intel Xeon).", "r²SCAN+rVV10 single point with independent-particle optics (70 atoms, 48 k-points, 1 k-point for the optics, 84 empty bands): 66 s on 16 vCPUs (Intel Xeon).", "Together these used 70 vCPU-minutes."]}}